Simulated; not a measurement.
{"formula": "Bi2MoO6", "space_group": "P2_1/c", "property": "the electronic and static permittivities, Born charges and optical vibrations at Γ", "method": {"name": "the dielectric response, starting from the crystal as relaxed in HSE06", "program": "our DFT code", "run_in": "HSE06", "by_quantity": ["birefringence: HSE06, of the electrons alone, at long wavelengths; in size", "refractive index: HSE06, of the electrons alone, at long wavelengths"], "in_general": "Perturbation theory gives the electronic permittivity and, except in most magnets, the Born charges. Where it can't take the ground state's functional, another stands in. Harmonic vibrations give the ions' part. Against measurements, r²SCAN's electronic permittivity was typically 5% off (HSE06's 2%), at worst 31% high or 66% low, and the top frequency 3%. Across 120 crystals, r²SCAN's static permittivity was typically 4% off below 20, and 21% above. Our DFT code gives the electrons' response and force constants. A repeat uses VASP. Our own scripts take slopes where runs give only forces or Berry phases, impose symmetry and sum rules, find the modes, and apply Gonze and Lee's formulas.", "caveats": ["Our DFT code calculated the response to a field and the vibrations at Γ by perturbation theory in HSE06, for the relaxed crystal. The force constants come from a coarser k-mesh than usual, and are corrected by the change that r²SCAN shows between the two. The field's k-mesh was a little too coarse. So the response is corrected by two thirds of the change that r²SCAN shows from that mesh to a converged one, since HSE06's electronic permittivity changed by about that share in our tests.", "Those differ slightly, which adds to the error of any difference between the runs, and can by itself fail a check."]}, "caution": "Some of these results are doubtful; see the notes after them.", "values": {"electronic_permittivity": 4.59, "static_permittivity": 33.3, "refractive_index": 2.142, "birefringence": 0.023, "lowest_optical_vibration_at_Γ_in_cm⁻¹": 17, "highest_vibration_at_Γ_without_the_longitudinal_shift_in_cm⁻¹": 966, "highest_vibration_at_Γ_with_the_longitudinal_shift_in_cm⁻¹": 968}, "structure": {"cell": {"a": 17.368, "b": 22.688, "c": 5.655, "beta": 90.49}, "sites": [["Bi", "4e", 0.0704, 0.1937, 0.0248], ["Bi", "4e", 0.0918, 0.6915, 0.0812], ["Bi", "4e", 0.0902, 0.5717, 0.4974], ["Bi", "4e", 0.2398, 0.5711, 1.001], ["Bi", "4e", 0.2406, 0.1969, 0.4923], ["Bi", "4e", 0.243, 0.6884, 0.5782], ["Bi", "4e", 0.4059, 0.6955, 0.9761], ["Bi", "4e", 0.4082, 0.0653, 0.4724], ["Mo", "4e", 0.0839, 0.0698, 0.5043], ["Mo", "4e", 0.267, 0.0596, -0.0014], ["Mo", "4e", 0.416, 0.1839, 0.0044], ["Mo", "4e", 0.4139, 0.5567, 0.4965], ["O", "4e", 0.0158, 0.0928, 0.7132], ["O", "4e", 0.0158, 0.2466, 0.2888], ["O", "4e", 0.0335, 0.0464, 0.2566], ["O", "4e", 0.045, 0.657, 0.4157], ["O", "4e", 0.1373, 0.0097, 0.6075], ["O", "4e", 0.137, 0.1347, 0.4204], ["O", "4e", 0.1662, 0.6154, 0.7447], ["O", "4e", 0.168, 0.7503, 0.2629], ["O", "4e", 0.169, 0.6154, 0.2422], ["O", "4e", 0.1808, 0.2484, 0.7455], ["O", "4e", 0.2065, 0.0056, 0.106], ["O", "4e", 0.2092, 0.1133, 0.8781], ["O", "4e", 0.2977, 0.6521, 0.9066], ["O", "4e", 0.311, 0.0978, 0.2548], ["O", "4e", 0.3198, 0.0284, 0.7558], ["O", "4e", 0.3396, 0.2281, 0.1057], ["O", "4e", 0.3497, 0.7492, 0.2273], ["O", "4e", 0.3436, 0.6012, 0.3649], ["O", "4e", 0.3682, 0.5062, 0.7003], ["O", "4e", 0.3769, 0.1401, 0.7746], ["O", "4e", 0.4544, 0.1438, 0.2486], ["O", "4e", 0.4712, 0.5258, 0.2702], ["O", "4e", 0.4685, 0.6021, 0.6772], ["O", "4e", 0.4892, 0.2275, 0.8899]], "relaxed_in": "HSE06", "starting_structure": "a measured one from the Crystallography Open Database"}, "notes_on_the_results": {"notes": ["Our DFT code calculated the response to a field and the vibrations at Γ by perturbation theory in HSE06, for the relaxed crystal. The force constants come from a coarser k-mesh than usual, and are corrected by the change that r²SCAN shows between the two. The field's k-mesh was a little too coarse. So the response is corrected by two thirds of the change that r²SCAN shows from that mesh to a converged one, since HSE06's electronic permittivity changed by about that share in our tests. Uncorrected, its mean is 4.58.", "Electronic permittivity ε∞, with the ions held: 4.57 along b, and from 4.55 to 4.65 in the plane of a and c, with a mean of 4.59. Well below the gap and above the vibrations, the mean gives a refractive index of 2.142, and the birefringence is 0.023.", "Born charges in e, as means over directions, with their range over an element's sites: Bi +3.98 to +5.47, Mo +4.95 to +5.32, O −2.69 to −1.86.", "Static permittivity, with the ions free and the cell held: 27.8 along b, and from 29.7 to 42.4 in the plane of a and c, with a mean of 33.3. Of the 28.7 that the ions add to the mean, 3.38 comes from the vibration at 43 cm⁻¹ (kinetic energy 43% Bi, 29% Mo and 28% O). The lowest vibration that adds 0.1 or more is at 26 cm⁻¹ (60% Bi, 22% Mo and 18% O), and adds 0.17. The polar vibrations' mean frequency, weighted by what each adds and taken over inverse squares, is 51 cm⁻¹.", "Optical vibrations at Γ, without the longitudinal shift, run from 17 to 966 cm⁻¹, and number 429. The lowest one's kinetic energy is 68% Bi, 16% O and 16% Mo, and the highest one's 91% O. With the field that a long polar wave brings, the highest frequency in any direction is 968 cm⁻¹.", "The lowest frequency is too near zero to tell whether the crystal would distort, since for such a vibration a real one under 20 cm⁻¹ can't be told from an imaginary one."], "on_the_method": {"caveats": ["The lowest frequency is too near zero to tell whether the crystal would distort, since for such a vibration a real one under 20 cm⁻¹ can't be told from an imaginary one."]}}, "run_times": {"this_calculation": ["Our DFT code, HSE06 DFPT Γ-point phonons with their ground state (144 atoms, 3 k-points): 9.2 h on 32 vCPUs (AMD EPYC).", "Our DFT code, r²SCAN DFPT Γ-point phonons with their ground state, 2 runs (144 atoms): 2.6 h (3 k-points) and 6.1 h (6 k-points) on 16 vCPUs (Intel Xeon).", "Our DFT code, HSE06 single point (144 atoms, 3 k-points): 4.2 min on 16 vCPUs (Intel Xeon).", "Our DFT code, HSE06 DFPT permittivity and Born charges with their ground state (144 atoms, 3 k-points): 5.6 h on 32 vCPUs (Intel Xeon).", "Our DFT code, r²SCAN DFPT permittivity and Born charges with their ground state (144 atoms, 3 k-points): 51 min on 32 vCPUs (Intel Xeon).", "Our DFT code, r²SCAN DFPT permittivity and Born charges with their ground state (144 atoms, 6 k-points, further k-points of its own for the field's response): 9.0 min on 16 vCPUs (Intel Xeon).", "Together these used 645 vCPU-hours."]}}